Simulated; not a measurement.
{"formula": "BiSCl", "space_group": "Pnma", "property": "band gap", "method": {"name": "HSE06, without phonons or spin–orbit coupling, but for the values that name the coupling", "program": "dft", "known_error": "In our tests on 56 compounds of Tl, Pb or Bi, HSE06 without spin–orbit coupling missed the measured gap by 0.5 eV on average, and was usually too wide."}, "notes": ["HSE06's band edges were sought on its k-mesh, at points where the ground state's bands lie at or near their edges, and where its own levels pointed to a narrower gap. So a place that symmetry doesn't fix is usually taken from those bands, and is only rough.", "The change that spin–orbit coupling makes to the gap is from HSE06 made self-consistent with it.", "In our tests on 16 gaps under 4 eV, HSE06 with the coupling was 0.2 eV narrower than measured on average, and it can be 1 eV narrower in an ionic crystal.", "Coordinates of k are in the reciprocal axes of the conventional cell.", "The remaining notes are on the crystal's structure and ground state.", "A crystal with this formula and space group has been made, but this one began from another, predicted structure, and needn't have the same arrangement of atoms."], "caution": "The crystal's structure or ground state is in some doubt; see the notes after the results.", "values": {"band_gap_eV": 2.58, "gap_type": "indirect", "valence_top_at": "Γ", "conduction_bottom_at": "near k = (0.12, 0, 0.28)", "least_direct_gap_eV": 2.62, "least_direct_gap_at": "near k = (0, 0, 0.18)", "band_gap_with_spin_orbit_eV": 1.84, "gap_type_with_spin_orbit": "direct, or nearly so", "least_direct_gap_with_spin_orbit_eV": 1.84}, "measured": ["Measured: band gap 1.89 eV (experimental value quoted from Springer Materials).", "Measured: band gap 1.9 eV (powder).", "Measured: band gap 1.89 eV (SbSI type)."], "structure": {"cell": {"a": 10.627, "b": 4.066, "c": 7.447}, "sites": [["Bi", "4c", 0.1464, 0.25, 0.1012], ["S", "4c", 0.3962, 0.25, 0.3662], ["Cl", "4c", 0.3823, 0.25, 0.8767]], "relaxed_in": "r²SCAN+rVV10", "starting_structure": "a calculated one from the Open Quantum Materials Database"}, "ground_state": {"method": "r²SCAN+rVV10", "program": "dft", "energy_above_hull_meV_per_atom": 8, "band_gap_eV": 2.15, "band_gap_with_spin_orbit_eV": 1.45, "magnetic_order": "none"}, "notes_on_the_results": {"notes": ["At their nearest, the two edges' k-points lie 0.25 Å⁻¹ apart.", "The remaining notes are on the crystal's structure and ground state.", "The crystal's relaxation moved far from the starting structure.", "The crystal lies 8 meV per atom above another structure of this formula, a measured one (COD 8103601) in space group Pnma too but with its atoms arranged differently."]}, "run_times": {"this_property": ["HSE06 single point with band energies, 2 runs (12 atoms, bands at 3 k-points): 5 s (18 k-points) and 9 s (32 k-points) on 16 vCPUs (AMD EPYC).", "HSE06+SOC single point with band energies (12 atoms, 18 k-points, bands at 3 k-points): 2.7 min on 16 vCPUs (Intel Xeon).", "Together these used 47 vCPU-minutes."]}}